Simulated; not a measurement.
{"film": "amorphous In–Ga oxide (In:Ga = 1:2)", "defect": "one added H", "method": "Plane-wave PAW DFT in VASP 6.6.1, with the potentials In_d, Ga_d_GW, Zn, O and H, at 450 eV, in a periodic amorphous cell of about 72 metal atoms, made self-consistent at the one k-point (¼, ¼, ¼). Each run begins with a rough one in PBEsol, which in a charged cell gives a BRMIX warning, as it starts from neutral atoms. Every run is a single point at a structure that r²SCAN relaxed in our DFT code, in a cell that a learned potential had quenched. A defect's structure is a minimum from a search about one site. It needn't be the lowest there, nor its charge the stable one. The cell has one defect for about 100 O, and a uniform background cancels any charge. Its O are matched to the perfect film's by the least movement, which also names any vacant site, and a distance from the defect is from the nearest of that site and its H. r²SCAN and LAK are meta-GGAs, and HSE06 is a screened hybrid. A quadrupole coupling, as NMR sees it, is C_Q = eQV_zz/h, where V_zz is the largest principal value in size of the electric field gradient at the nucleus, with the atoms at rest and no spin. η is that tensor's asymmetry, from 0 to 1, and near 1 the sign of C_Q means little. Q is 2.85783 for ²H, −25.58 for ¹⁷O, 772 for ¹¹⁵In, 107 for ⁷¹Ga and 122 for ⁶⁷Zn, in mb (Pyykkö, Mol. Phys. 116, 1328, 2018), the last good to 8%. The cores are frozen, so their polarisation is left out. The atoms described are any H, any hydroxyl's O, the nearest metal to any H on metal and, where electrons are trapped, the nearby metal or pair of metals whose spheres gain most s electrons in r²SCAN. Beside an H, those must also match the metals that hold the electrons in our DFT code. If that leaves no O or no metal, the most changed one is added, which is that within 4 Å whose 1s level the defect moves most, up or down. In, Ga and Zn count as bonded to O within 2.65, 2.35 and 2.5 Å, and to H within 2.45, 2.2 and 2.25, and H to O within 1.3.", "film's_making": "The film is modelled by 8 cubic, periodic and stoichiometric cells of 180 atoms, with no surface and no hydrogen of their own. A learned potential cooled each from a melt, at 10 K/ps from 1,900 to 700 K, at no pressure. r²SCAN relaxed the cells to zero pressure, though a cube keeps a shear stress of about 1 GPa, and aged them: it put a vacancy (neutral, and +2) or a proton at each O, or a hydride beside each metal atom, relaxed, undid that and relaxed again, and kept any form that was over 0.04 eV lower with no O–O or metal–metal bond. A wider search can still find lower ones. A sputtered or ALD film isn't made so, and its structure may differ.", "known_errors": "Against PySCF's r²SCAN with all electrons in 11 small molecules, the gradients at In, Ga and Zn were on average 10 to 12% too small with the usual potentials, and 2 to 4% with semicore ones, which free the next s and p shells. With either they were about 4% too small at O, and 3% too large at H. In four cells of amorphous InGaZnO₄, semicore potentials raised In's by 10%, Ga's by 9% and Zn's by 4%. No value here is corrected for that. In five defects' cells with the usual potentials, a cutoff of 600 eV or four k-points moved an element's in r²SCAN by under 1% on average. No larger cell was tried, and no second code has repeated a film.", "lab_check": "Against seven measured couplings of Zn, Ga and O in crystalline oxides and hydroxides, r²SCAN's median miss was 20%, which misses our bar of 15%, LAK's 20% and HSE06's 18%. r²SCAN's were 20 to 26% too small at three Ga, 43% at the one Zn, and up to 17% too large at three O. With semicore potentials, which we tried afterwards, its median miss was 18%. We found none at In or H, or in a film.", "series": "Quadrupole couplings: added H atoms in amorphous In–Ga oxide (In:Ga = 1:2)", "cell": {"name": "cell 6, site 160", "atoms_with_no_defect": "In24 Ga48 O108", "side_Å": 13.07, "film's_density_g/cm³": 5.82}, "charge": "+1", "hydrogen_is": "a hydroxyl", "atoms_within_4_Å_of_the_defect_or_described_below,_by_their_numbers_in_this_cell,_xyz_in_Å": "H 180: 0.00 0.00 0.00; O 110: 0.04 -0.78 -0.61; O 127: 0.08 1.23 1.32; Ga 65: -1.38 -1.94 -0.08; O 160: -0.06 1.88 -1.51; Ga 47: -0.85 2.36 0.17; In 16: 2.08 -1.44 0.29; Ga 40: -0.59 -0.02 2.56; O 179: -1.65 -1.32 1.65; O 155: 1.04 -1.29 2.19; O 81: 2.68 0.28 -0.65; In 23: -0.82 -0.28 -2.66; Ga 52: 1.93 1.81 -1.35; O 164: -2.54 1.75 0.24; O 104: -2.35 -1.38 -1.59; O 172: 0.95 -3.26 0.52; O 89: 1.90 3.02 0.06; O 156: 1.08 -0.46 -3.40; In 7: 1.87 2.36 2.04; O 178: 2.97 0.64 2.22; O 129: 0.12 -2.99 -2.45; O 123: 2.56 -2.63 -1.58", "nuclei": [{"nucleus": "²H of atom 180", "is": "a hydroxyl's H", "neighbours_(and_how_many_O_each_metal_has)": "nearest O at 0.991 and 1.80 Å; its O has Ga at 1.91 Å (4 O), In at 2.29 Å (6 O), In at 2.33 Å (6 O)", "C_Q_MHz": {"r²SCAN": 0.217, "LAK": 0.215, "HSE06": 0.218}, "η": {"r²SCAN": 0.01, "LAK": 0.01, "HSE06": 0.01}}, {"nucleus": "¹⁷O of atom 110", "is": "a hydroxyl's O", "neighbours_(and_how_many_O_each_metal_has)": "Ga at 1.91 Å (4 O), In at 2.29 Å (6 O), In at 2.33 Å (6 O); H at 0.991 Å", "from_the_defect_Å": 0.99, "in_the_perfect_film": "Ga at 1.82 Å (4 O), In at 2.12 Å (6 O), In at 2.15 Å (6 O)", "moved_from_there_Å": 0.18, "in_the_perfect_film_in_r²SCAN": {"C_Q_MHz": 5.21, "η": 0.04}, "C_Q_MHz": {"r²SCAN": -5.03, "LAK": -5.31, "HSE06": -5.01}, "η": {"r²SCAN": 0.19, "LAK": 0.19, "HSE06": 0.18}}, {"nucleus": "⁷¹Ga of atom 65", "is": "the most changed metal within 4 Å", "neighbours": "O at 1.84, 1.86, 1.88 and 1.91 Å; nearest metal In at 2.94 Å", "from_the_defect_Å": 2.38, "in_the_perfect_film": "O at 1.82, 1.87, 1.87 and 1.89 Å; nearest metal In at 2.96 Å", "moved_from_there_Å": 0.09, "in_the_perfect_film_in_r²SCAN": {"C_Q_MHz": 23.7, "η": 0.87}, "C_Q_MHz": {"r²SCAN": 27.5, "LAK": 27.6, "HSE06": 28.3}, "η": {"r²SCAN": 0.4, "LAK": 0.39, "HSE06": 0.41}}], "other_atoms_within_4_Å": {"columns": "the atom (and its neighbours), its distance from the defect in Å, C_Q in MHz in the perfect film in r²SCAN, the same here in r²SCAN, LAK and HSE06, and η here in r²SCAN", "rows": ["O 127 (InGa2) 1.80 5.50 3.78 3.53 3.97 0.90", "O 160 (InGa3) 2.41 2.85 2.66 2.55 2.71 0.14", "Ga 47 (4 O) 2.51 9.4 13.2 13.1 13.8 0.81", "In 16 (6 O) 2.55 -201 -219 -218 -229 0.63", "Ga 40 (5 O) 2.62 -7.1 -8.5 -8.6 -8.7 0.57", "O 179 (InGa2) 2.68 5.60 5.59 5.22 5.78 0.31", "O 155 (In2Ga2) 2.75 2.65 2.84 2.78 2.85 0.53", "O 81 (InGa2) 2.78 5.70 5.85 5.46 6.09 0.40", "In 23 (6 O) 2.80 287 235 235 248 0.45", "Ga 52 (5 O) 2.98 26.5 25.4 25.6 26.1 0.71", "O 164 (InGa2) 3.10 -4.93 -4.82 -4.52 -5.00 0.94", "O 104 (InGa2) 3.15 5.15 5.69 5.30 5.93 0.30", "O 172 (InGa2) 3.44 -5.41 -4.96 -4.79 -5.10 0.77", "O 89 (InGa2) 3.57 5.38 5.46 5.21 5.61 0.22", "O 156 (InGa2) 3.60 5.07 5.12 4.74 5.37 0.29", "In 7 (5 O) 3.64 81 -98 -97 -103 0.74", "O 178 (In2Ga) 3.77 4.49 4.24 3.98 4.37 0.58", "O 129 (Ga3) 3.87 5.10 -4.02 -3.85 -4.14 0.95", "O 123 (In2Ga2) 4.00 -2.40 -2.52 -2.35 -2.65 0.50"]}, "run_times": ["r²SCAN ground state, with core levels and field gradients, in VASP, 2 runs (180 to 181 atoms): 721 to 742 s each on 16 vCPUs (AMD EPYC, Intel Xeon).", "LAK ground state, with core levels and field gradients, in VASP (181 atoms): 820 s on 16 vCPUs (AMD EPYC).", "HSE06 ground state, with core levels and field gradients, in VASP (181 atoms): 3,440 s on 16 vCPUs (Intel Xeon)."]}